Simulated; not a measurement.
{"formula": "ScNbO4", "space_group": "P2/c", "property": "spin–orbit splittings at the band edges", "method": {"name": "r²SCAN with spin–orbit coupling", "program": "dft", "known_error": "In our tests on 11 semiconductors with no atom heavier than tellurium, r²SCAN's split-off energies were typically 5% under the measured ones (in Carrier and Wei, arXiv:cond-mat/0403409), while its gaps are usually too narrow, and its spin splittings have had only one test against measurement (Sakano et al., arXiv:1205.3005)."}, "notes": ["The bands, and so the gap, were made self-consistent with spin–orbit coupling, with no atom moved.", "The crystal has an inversion, which with time reversal keeps every level twofold, so no band's spins are split.", "Coordinates of k are in the reciprocal axes of the conventional cell.", "The remaining notes are on the crystal's structure and ground state.", "In a wide-gap oxide of Ti, V, Nb, Ta, Mo or W, the gap in r²SCAN is typically 0 to 15% below the measured edge of absorption, by our tests."], "values": {"r²SCAN_gap_without_the_coupling_eV": 3.99, "r²SCAN_gap_with_the_coupling_eV": 3.99, "valence_top_at": "near k = (0.06, 0, −0.34)", "conduction_bottom_at": "Γ", "valence_spin_splitting_meV": 0, "valence_spin_splitting_coefficient_α_eV_Å": 0, "conduction_spin_splitting_meV": 0, "conduction_spin_splitting_coefficient_α_eV_Å": 0}, "measured": ["The measured band gap is 4.8 eV, from a fit that includes the exciton, at room temperature, by diffuse reflectance, on a powder, taken here to be of the form with space group P2/c (Garg et al., The Journal of Physical Chemistry Letters, 2023).", "A measured gap includes the effects of vibrations and of spin–orbit coupling, which usually narrow it, and an optical one is lower again by the exciton's binding. Where the gap is indirect, a value that isn't said to be direct or indirect may be the lowest direct gap.", "Measured: band gap 4.8 eV (monoclinic wolframite-type, powder, UV-vis diffuse reflectance).", "Measured: optical gap 4.8 eV (from a fit with excitons, not a Tauc plot, at room temperature, by diffuse reflectance, on a powder)."], "structure": {"cell": {"a": 4.822, "b": 5.688, "c": 5.092, "beta": 91.07}, "sites": [["Sc", "2e", 0, 0.1824, 0.25], ["Nb", "2f", 0.5, 0.6839, 0.25], ["O", "4g", 0.2361, 0.1144, 0.5927], ["O", "4g", 0.2815, 0.3938, 0.0622]], "relaxed_in": "r²SCAN", "starting_structure": "a calculated one from the Materials Project"}, "ground_state": {"method": "r²SCAN", "program": "dft", "energy_above_hull_meV_per_atom": 0, "magnetic_order": "none"}, "notes_on_the_results": {"notes": ["Without the coupling, neither edge is a threefold level that lies clear of the other bands, so no split-off energy is given."]}, "run_times": {"this_property": ["r²SCAN+SOC single point with band energies (12 atoms, 72 k-points, with a search for the band edges): 65 s on 16 vCPUs (AMD EPYC)."]}}